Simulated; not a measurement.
{"formula": "LaMgSi2", "space_group": "I4_1/amd", "property": "relaxed structure and formation energy", "method": {"name": "r²SCAN", "program": "dft", "known_error": "On alloys and other crystals with few anions or none in our tests, it missed measured formation enthalpies by 0.05 eV per atom and volumes by 1.5% on average."}, "notes": ["A learned potential took the relaxation's first steps, and DFT finished it. No distortion of lower symmetry was looked for, except any that an order of spins or orbitals brings, so the crystal may be unstable against one.", "The hull is built from a list of measured and predicted phases of these elements, in the same method. Most of those were relaxed by a learned potential and then loosely by DFT, which in a few left the potential's cell as it was.", "The states at the Fermi level are averaged over about 0.1 eV.", "A label such as Si1 counts that element's sites, in the structure's order.", "The formation energy is relative to double hcp La, hcp Mg and diamond Si."], "structure": {"origin_choice": 2, "cell": {"a": 4.331, "c": 36.938}, "sites": [["La", "8e", 0, 0.25, 0.2982], ["Mg", "8e", 0, 0.25, 0.125], ["Si", "8e", 0, 0.25, 0.7641], ["Si", "8e", 0, 0.25, 0.8271]], "relaxed_in": "r²SCAN", "before_relaxation": {"source": "a calculated one from the Materials Project", "space_group": "I4_1/amd", "origin_choice": 2, "cell": {"a": 4.328, "c": 36.927}, "sites": [["La", "8e", 0, 0.25, 0.298], ["Mg", "8e", 0, 0.25, 0.125], ["Si", "8e", 0, 0.25, 0.7642], ["Si", "8e", 0, 0.25, 0.827]]}}, "values": {"formation_energy_eV_per_atom": -0.626, "energy_above_hull_meV_per_atom": 0, "cohesive_energy_eV_per_atom": 4.37, "band_gap_eV": 0.0, "states_at_fermi_level_per_eV_per_atom": 0.22, "unenhanced_sommerfeld_coefficient_mJ_per_K2_per_mol_of_atoms": 0.51, "density_g_per_cm3": 4.21, "volume_Å3_per_atom": 21.65, "magnetic_order": "none", "dimensions_of_bonding": 3, "is_polar": false, "nearest_neighbours_Å": {"Si–Si": 2.33, "Mg–Si": 2.8, "La–Si": 3.16}, "neighbours": {"La": "10 Si (2 at 3.16, 4 at 3.24 and 4 at 3.31 Å) and 4 Mg at 3.57 Å", "Mg": "4 Si at 2.80 Å, 4 Mg at 3.06 Å and 4 La at 3.57 Å", "Si1": "3 Si (1 at 2.33 and 2 at 2.40 Å) and 6 La (2 at 3.16 and 4 at 3.31 Å)", "Si2": "1 Si at 2.33 Å, 4 Mg at 2.80 Å and 4 La at 3.24 Å"}, "lowest_mixture_of_other_formulas": [{"formula": "LaMg2Si2", "space_group": "P4/mmm", "share_of_atoms": 0.625, "formation_energy_eV_per_atom": -0.527, "structure_is_from": "the Materials Project"}, {"formula": "LaSi2", "space_group": "I4_1/amd", "share_of_atoms": 0.375, "formation_energy_eV_per_atom": -0.705, "structure_is_from": "the Materials Project"}], "energy_above_that_mixture_meV_per_atom": -32}, "notes_on_the_results": {"notes": ["Learned potentials relaxed some other structures of this formula and put them higher, and DFT didn't calculate them. The nearest is in space group Cmcm, and is estimated to lie about 150 meV per atom higher.", "The relaxed crystal is itself among the listed phases, one from the Materials Project, and the Materials Project or the COD lists a sample in its space group.", "No moments survive from a start with parallel spins.", "Its electrons could fill whole bands, but these overlap the next by at least 0.80 eV."]}, "run_times": {"relaxation_and_ground_state": ["r²SCAN single point, 4 runs (16 atoms): from 11 s (121 k-points, light settings) to 17 s (121 k-points, spin-polarised, light settings) on 4 vCPUs (AMD EPYC), summing to 55 s.", "r²SCAN relaxation (16 atoms, 121 k-points, 6 steps): 20 s on 16 vCPUs (AMD EPYC).", "r²SCAN single point with band energies (16 atoms, 243 k-points, bands at 91 k-points): 22 s on 16 vCPUs (Intel Xeon).", "Together these used 15 vCPU-minutes."]}}